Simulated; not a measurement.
{"formula": "Ba4In2P", "space_group": "I4/mmm", "property": "magnetic ground state among collinear orders", "method": {"name": "r²SCAN", "program": "dft", "known_error": "On metals with no moment on V to Ni or in an f shell in our tests, it told rightly whether a magnet has a net moment or is an antiferromagnet in 4 of 7, gave moments to 7 of 18 that have no magnetic order, and made weak magnets' moments several times too large. Its competing phases and elements may have used any of our builds. Put on one zero, their energies agreed within 0.13 meV per atom in nine of ten, but about one magnetic run in fifty ended in another state."}, "notes": ["The moments are spins alone, and a site's is that within a sphere whose radius is about 0.4 of its atom's shortest bond."], "caution": "Some of these results are doubtful; see the notes after them.", "values": {"magnetic_order": "ferromagnetic", "kind_of_order_is_decided_in_this_method": false, "net_moment_μB_per_formula_unit": 0.28, "magnetisation_T": 0.012, "site_moments_μB": {"In": 0.13}, "spin_polarisation_at_fermi_level_percent": -47, "list_of_orders": [{"order": "parallel spins", "energy_meV_per_magnetic_atom": 0}, {"order": "no moments", "energy_meV_per_magnetic_atom": 13.9}]}, "structure": {"cell": {"a": 5.491, "c": 17.793}, "sites": [["Ba", "8g", 0, 0.5, 0.1109], ["In", "4e", 0, 0, 0.2577], ["P", "2a", 0, 0, 0]], "relaxed_in": "r²SCAN", "starting_structure": "a calculated one from the Alexandria database"}, "ground_state": {"method": "r²SCAN", "program": "dft", "energy_above_hull_meV_per_atom": 95}, "notes_on_the_results": {"notes": ["By their coarse meshes of k-points, the list's energies can be several meV off.", "The polarisation is averaged over about 0.1 eV, and is negative since it favours the minority spin.", "The magnetic order is undecided, since the lowest states are too close to rank with confidence. The values are for one of them. DFT often gives a metal weak moments that the real one lacks, so this one's may not be real.", "No state is clearly lower than this one, of those found from six collinear starts. The list's distances and energies, per In, are from rougher runs with fewer k-points, on the structure relaxed from parallel spins. With the two compared states relaxed and with the full k-points, the best other state lies 2.3 meV per In higher. One rougher run, whose opposed spins are slight within the atomic spheres, ended 0.4 meV per In above parallel spins, and isn't counted among the other states."]}}